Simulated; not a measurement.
{"formula": "Ba2ZrTiO6", "space_group": "Fm-3m", "property": "Seebeck coefficient against doping and temperature", "of": {"carriers": "holes"}, "method": {"name": "Boltzmann equation at a constant relaxation time, on HSE06's bands with spin–orbit coupling, as our own script fitted them to its levels and r²SCAN's", "program": "The DFT code and BoltzTraP2 26.3.1"}, "notes": ["BoltzTraP2 interpolated the bands from 85 k-points that symmetry leaves distinct, and misses further points near the edges by about 1 meV.", "Each mass is that of one parabolic band with as many holes and the same conductivity or Seebeck coefficient.", "While one sign of carrier conducts, the coefficient depends on how the relaxation time changes with energy, and not on its length. The second set of values has scattering in proportion to the density of states, which in doped crystals missed measurements by more, nearly always falling short, and sometimes had the wrong sign.", "Doping only moves the Fermi level in the static crystal's bands, which is crude at 10²¹ per cm³. Phonon drag and polarons are left out, and whether the crystal can be so doped or so heated isn't calculated.", "The remaining notes are on the crystal's structure and ground state.", "The gap in r²SCAN is typically 20 to 30% too narrow, by our tests."], "caution": "Some of these results are doubtful; see the notes after them.", "values": {"net_doping_per_cm3": [1e+18, 1e+19, 1e+20, 1e+21], "seebeck_coefficient_microvolt_per_K": {"300 K": [736, 538, 342, 158], "600 K": [814, 616, 417, 222], "900 K": [850, 651, 453, 255]}, "seebeck_coefficient_with_scattering_by_density_of_states_microvolt_per_K": {"300 K": [668, 470, 280, 131], "600 K": [782, 584, 387, 201], "900 K": [825, 627, 429, 234]}, "conductivity_over_relaxation_time_1e18_per_ohm_m_s": {"300 K": [0.015, 0.15, 1.5, 14], "600 K": [0.014, 0.14, 1.4, 14], "900 K": [0.014, 0.14, 1.4, 13]}, "fermi_level_below_the_valence_band_top_eV": {"300 K": [-0.15, -0.09, -0.03, 0.05], "600 K": [-0.36, -0.24, -0.12, 0.01], "900 K": [-0.59, -0.41, -0.23, -0.04]}, "conductivity_mass_in_electron_masses": {"300 K": [1.9, 1.9, 1.9, 2.0], "600 K": [2.0, 2.0, 2.0, 2.0], "900 K": [2.1, 2.1, 2.1, 2.1]}, "seebeck_mass_in_electron_masses": {"300 K": [6.5, 6.5, 6.6, 6.6], "600 K": [6.0, 6.0, 6.0, 5.8], "900 K": [5.3, 5.3, 5.2, 5.1]}, "highest_power_factor_over_relaxation_time_1e10_W_per_m_K2_s": {"300 K": 36, "600 K": 69, "900 K": 87}, "doping_at_that_power_factor_per_cm3": {"300 K": 1e+21, "600 K": 1e+21, "900 K": 1e+21}, "seebeck_coefficient_at_that_power_factor_microvolt_per_K": {"300 K": 158, "600 K": 222, "900 K": 255}, "gap_of_these_bands_eV": 3.85}, "structure": {"cell": {"a": 8.191}, "sites": [["Ba", "8c", 0.25, 0.25, 0.25], ["Zr", "4a", 0, 0, 0], ["Ti", "4b", 0.5, 0.5, 0.5], ["O", "24e", 0.2573, 0, 0]], "relaxed_in": "r²SCAN", "starting_structure": "a calculated one from the Open Quantum Materials Database"}, "ground_state": {"method": "r²SCAN", "program": "dft", "energy_above_hull_meV_per_atom": 1, "magnetic_order": "none"}, "notes_on_the_results": {"notes": ["The bands are r²SCAN's, corrected by a fit to HSE06's own levels at 52 k-points. Near the edges the fit misses a point that is left out of it by about 1 meV, on average.", "The bands have a gap of 3.85 eV, against a gap of 2.79 eV in r²SCAN with spin–orbit coupling.", "Within 0.3 eV of their top, the valence bands have maxima at Γ (one valley, shared by 2 bands), at Γ (one valley, 0.02 eV lower) and at Γ (one valley, shared by 2 bands, 0.17 eV lower).", "The highest power factor is sought among the dopings of 10¹⁷ to 10²¹ per cm³ that give the coefficient the carriers' own sign, and leave the Fermi level within 0.5 eV of the gap. At 300, 600 and 900 K it is still rising at one of those limits."], "on_the_method": {"known_error": "In our only tests with gaps over 1 eV in r²SCAN, on three oxides and TiCoSb, whose gaps reach 2.2 eV, it fell short of all 14 measured coefficients, typically by a third."}}, "run_times": {"this_property": ["r²SCAN+SOC single point with band energies, 2 runs (10 atoms, 4×4×4 k-mesh): 8 s (bands at 4 k-points) and 15 s (bands at 20 k-points) on 4 vCPUs (AMD EPYC).", "r²SCAN+SOC single point with band energies, 2 runs (10 atoms, 4×4×4 k-mesh): 7 s (bands at 26 k-points) and 10 s (bands at 59 k-points) on 16 vCPUs (AMD EPYC).", "Gaussian-process model of a hybrid's correction to the bands, 3 runs: 1 s each on 4 vCPUs (AMD EPYC), summing to 3 s.", "HSE06+SOC single point with band energies, 2 runs (10 atoms, 3×3×3 k-mesh, light settings): 44 s (bands at 20 k-points) and 74 s (bands at 28 k-points) on 16 vCPUs (AMD EPYC).", "BoltzTraP2, band interpolation and Boltzmann transport (10 atoms, 12 bands, 85 irreducible k-points): 6 s on 4 vCPUs (AMD EPYC).", "BoltzTraP2, band interpolation and search for valleys (10 atoms, 12 bands, 85 irreducible k-points): 4 s on 4 vCPUs (AMD EPYC).", "Together these used 38 vCPU-minutes."]}}